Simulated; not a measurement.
{"formula": "LaScMgSn2", "space_group": "I-4m2", "property": "band gap", "method": {"name": "HSE06, without phonons or spin–orbit coupling", "program": "dft", "known_error": "In our tests HSE06 closed several narrow gaps, of up to 0.3 eV, and an optical one of 0.75 eV. A zero can also be false where the real crystal has a lower symmetry."}, "values": {"band_gap_eV": 0.0, "band_gap_with_spin_orbit_eV": null}, "structure": {"cell": {"a": 4.594, "c": 12.86}, "sites": [["La", "2a", 0, 0, 0], ["Sc", "2c", 0, 0.5, 0.25], ["Mg", "2d", 0, 0.5, 0.75], ["Sn", "4e", 0, 0, 0.3874]], "relaxed_in": "r²SCAN", "starting_structure": "a calculated one from the Alexandria database"}, "ground_state": {"method": "r²SCAN", "program": "dft", "energy_above_hull_meV_per_atom": 64, "band_gap_eV": 0.0, "band_gap_with_spin_orbit_eV": 0.0, "magnetic_order": "none"}, "notes_on_the_results": {"notes": ["HSE06 with spin–orbit coupling wasn't run, since so plain a metal would have no gap with it either."]}, "run_times": {"this_property": ["HSE06 single point with band energies (5 atoms, 147 k-points, bands at 8 k-points): 26 s on 16 vCPUs (AMD EPYC)."]}}